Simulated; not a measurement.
{"formula": "SrZnPF", "space_group": "P4/nmm", "property": "point defect", "of": {"defect": "interstitial H"}, "method": {"name": "r²SCAN supercell at one k-point, searched from several starting structures in PBEsol, relaxed in VASP, given its energies by single points in our DFT code, corrected for its size, and set against HSE06's band edges", "program": "VASP 6.6.1 for the supercells' structures, with our DFT code for their energies, our DFT code for the band edges and the permittivity, and pydefect 0.10.1 for the correction", "known_error": "Hydrogen's levels were 0.07 eV from measured ones on average in eight semiconductors; formation energies were 0.5 eV off for Schottky and Frenkel pairs, nearly all in halides, and a like calculation of neutral oxygen vacancies was 0.8 eV off. All those tests but the oxygen vacancies' had VASP's energies for the supercells, and not our DFT code's. The cells weren't relaxed again in our DFT code, which would usually change the energies only slightly."}, "notes": ["Charges from +1 to −1 were calculated, in a supercell of 64 atoms whose images lie 11.4 Å apart. There, at one mean-value k-point, away from Γ, VASP relaxed eleven defect structures with PBEsol, and then, with r²SCAN, the best at each charge that the defect held. A relaxation stops, often at its first step in the second functional, once it is predicted to gain under 4 meV more in the first or 8 meV in the second, and that gain is counted. One that runs out of steps may have up to 50 meV left. The size correction (after Kumagai and Oba) uses a static permittivity of 12.1 to 16.5 by axis.", "H₂ is taken as no richer than at 1000 K and 1 bar, and all else is at 0 K. Steam and hydrogen's other gaseous compounds are counted only as solids at 0 K, so in a crystal that hydrogen reduces easily the true formation energy is higher.", "Only its likeliest places were calculated, so a lower one may have been missed. Only the nearest neighbours are listed, so longer bonds may be left out.", "The remaining notes are on the crystal's structure and ground state.", "The gap in r²SCAN is typically 20 to 30% too narrow, by our tests."], "structure": {"origin_choice": 2, "cell": {"a": 4.013, "c": 9.014}, "sites": [["Sr", "2c", 0.25, 0.25, 0.3412], ["Zn", "2a", 0.75, 0.25, 0], ["P", "2c", 0.25, 0.25, 0.8392], ["F", "2b", 0.75, 0.25, 0.5]], "relaxed_in": "r²SCAN", "starting_structure": "a measured one from the Crystallography Open Database"}, "values": {"host_band_gap_eV": 1.71, "stable_charges": [1, -1], "transition_levels": [{"charges": "+1/-1", "above_valence_band_eV": 1.46, "below_conduction_band_eV": 0.25}], "formation_energy_with_fermi_level_at_valence_band_top_eV": {"+1": 0.7, "-1": 3.61}, "formation_energy_with_fermi_level_in_mid_gap_eV": 1.56, "growth_for_these_energies": {"favours_the_defect": "most", "chemical_potentials_from_elements_at_0_K_eV": {"H": -0.71}, "in_equilibrium_with": ["H₂ gas at 1000 K and 1 bar"]}}, "ground_state": {"method": "r²SCAN", "program": "our DFT code", "energy_above_hull_meV_per_atom": 0, "magnetic_order": "none"}, "notes_on_the_results": {"notes": ["Aligned by the mean electrostatic potential, HSE06's valence-band top lies 0.29 eV below r²SCAN's, and its conduction-band bottom 0.23 eV above r²SCAN's, whose gap is 1.19 eV with the supercell's settings. Unless it is said below, a deep level stays put while those edges move, so its depth changes by that edge's shift.", "The formation energies and levels are from single points in our DFT code with r²SCAN, at the same k-point, on the structures that VASP relaxed: the perfect cell's and the defect's at charges of +1, 0 and −1. The elements' energies are our DFT code's too, as the chemical potentials are. The structures, the spins and the orbitals that decide which states count are VASP's. So are r²SCAN's own gap and band edges above.", "The level (+1/−1) takes more than one electron at once (negative U), and there the charge 0 lies 0.24 eV higher by a hydrogen-like estimate.", "At a charge of +1, it has 1 P at 1.44 Å. At a charge of −1, it has 4 Zn at 2.08 to 2.16 Å and 1 Sr at 2.13 Å."]}, "run_times": {"this_property": ["Our DFT code, r²SCAN single point (8 atoms, 64 k-points): 5 s on 4 vCPUs (AMD EPYC).", "Our DFT code, HSE06 single point (8 atoms, 147 k-points): 21 s on 16 vCPUs (AMD EPYC).", "Our DFT code, r²SCAN single point with band energies (8 atoms, 128 k-points, bands at 4 k-points): 7 s on 4 vCPUs (AMD EPYC).", "Our DFT code, r²SCAN DFPT Γ-point phonons, permittivity and Born charges with their ground state (8 atoms, 144 k-points, 1,152-point k-mesh for the density and further k-points of its own for the field's response): 47 s on 16 vCPUs (AMD EPYC).", "pydefect, finite-size charge corrections, 11 runs: 2 to 3 s each on 4 vCPUs, summing to 31 s.", "Our DFT code, r²SCAN single point, 4 runs (1 k-point): from 19 s (65 atoms, charged cell) to 42 s (65 atoms, spin-polarised) on 4 vCPUs (Intel Xeon), summing to 1.7 min.", "Its runs, timed or not, include those on the perfect crystal, and any on an element, but not those behind its hull of competing phases."]}}